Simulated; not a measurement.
{"formula": "Pr2Cr3Co14", "space_group": "R-3m", "property": "Bader charges", "method": {"name": "r²SCAN, with Bader's analysis of the density", "program": "our DFT code", "known_error": "In our tests on ten compounds of lanthanides with 4f in the core, our DFT code's charge on the lanthanide was 0.03 to 0.08 e higher than VASP's, and no other element's differed by more."}, "notes": ["Sites are numbered by element in the order of the structure's list, and are given only where an element's atoms differ by 0.05 e or more.", "A range is over the atoms of one site, which the magnetic order or its distortion makes unlike.", "A Bader charge is not an oxidation state: in a salt it's usually smaller, and in an alloy it also counts how the atoms share the space.", "Our own script averages the atoms' charges, and gives any maximum of the density on a bond between two like atoms of a non-metal or metalloid to those atoms.", "Electrons between the atoms, as in an electride, count as an atom's unless the density has a maximum there.", "The remaining notes are on the crystal's structure and ground state.", "Pr is calculated as trivalent, with its 4f electrons held in the core, so their moment and levels are left out. Its PAW file is pslibrary's, regenerated with an added f projector that was set by agreement with VASP.", "r²SCAN puts the magnetic metals Cr, Fe and Co too low in energy beside many of their compounds, so one that has been made can seem unstable, most of all where that element is among its competing phases.", "r²SCAN can give a metal moments that are too large, or that the real one lacks, and can choose the wrong order."], "caution": "The crystal's structure or ground state is in some doubt; see the notes after the results.", "values": {"mean_charges_e": {"Pr": 1.48, "Cr": 0.51, "Co": -0.32}, "charges_of_unlike_sites_e": {"Cr": {"from": 0.49, "to": 0.55}, "Co1": -0.19, "Co2": -0.29, "Co3": -0.4}, "mean_basin_volumes_Å3": {"Pr": 18.5, "Cr": 10.9, "Co": 13.3}}, "structure": {"cell": {"a": 8.452, "c": 12.436}, "sites": [["Pr", "6c", 0, 0, 0.3392], ["Cr", "9d", 0.5, 0, 0.5], ["Co", "6c", 0, 0, 0.0914], ["Co", "18f", 0.2842, 0, 0], ["Co", "18h", 0.1679, 0.8321, 0.1697]], "relaxed_in": "r²SCAN", "starting_structure": "a calculated one from the Materials Project"}, "ground_state": {"method": "r²SCAN", "program": "our DFT code", "energy_above_hull_meV_per_atom": 193, "magnetic_order_without_4f_moments": "ferrimagnetic", "kind_of_order_is_decided_in_this_method": false}, "notes_on_the_results": {"notes": ["The remaining notes are on the crystal's structure and ground state.", "The magnetic order is undecided, since the lowest states are too close to rank with confidence.", "In its magnetic order, a distortion shifts atoms by up to 0.05 Å, which is averaged out in the structure that is given."]}, "run_times": {"this_property": ["Our DFT code, r²SCAN single point with Bader charges (19 atoms, 336 k-points, spin-polarised): 3.6 min on 16 vCPUs (AMD EPYC)."]}}